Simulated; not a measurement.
{"formula": "Sc5Sb3S", "space_group": "P6_3/mcm", "property": "magnetic ground state among collinear orders", "method": {"name": "r²SCAN", "program": "dft", "known_error": "On metals with no moment on V to Ni or in an f shell in our tests, it told rightly whether a magnet has a net moment or is an antiferromagnet in 4 of 7, gave moments to 7 of 18 that have no magnetic order, and made weak magnets' moments several times too large. Its competing phases and elements may have used any of our builds. Put on one zero, their energies agreed within 0.13 meV per atom in nine of ten, but about one magnetic run in fifty ended in another state."}, "notes": ["The moments are spins alone, and a site's is that within a sphere whose radius is about 0.4 of its atom's shortest bond.", "A label such as Sc1 counts that element's sites, in the structure's order.", "The values with spin–orbit coupling rest on a further run, with no atom moved and the spins started along c. All the others leave it out."], "caution": "Some of these results are doubtful; see the notes after them.", "values": {"magnetic_order": "antiferromagnetic", "kind_of_order_is_decided_in_this_method": true, "net_moment_μB_per_formula_unit": 0.0, "site_moments_μB": {"Sc1": [0.18, -0.18]}, "with_spin_orbit": {"sizes_of_spin_moments_μB": {"Sc": {"from": 0.0, "to": 0.19}}}, "without_it_on_the_same_k_points": {"sizes_of_spin_moments_μB": {"Sc": {"from": 0.0, "to": 0.19}}}, "list_of_orders": [{"order": "the ground state's order (spins opposed in all of the Sc1–Sc1 pairs at 4.89 Å)", "energy_meV_per_magnetic_atom": -3.2}, {"order": "spins opposed in 1/3 of the Sc1–Sc1 pairs at 4.89 Å", "energy_meV_per_magnetic_atom": -1.9}, {"order": "spins opposed in 2/3 of the Sc1–Sc1 pairs at 4.89 Å", "energy_meV_per_magnetic_atom": -1.7}, {"order": "parallel spins", "energy_meV_per_magnetic_atom": 0}]}, "structure": {"cell": {"a": 8.469, "c": 6.169}, "sites": [["Sc", "4d", "1/3", "2/3", 0], ["Sc", "6g", 0.2489, 0, 0.25], ["Sb", "6g", 0.6017, 0, 0.25], ["S", "2b", 0, 0, 0]], "relaxed_in": "r²SCAN", "starting_structure": "a calculated one from the Open Quantum Materials Database"}, "ground_state": {"method": "r²SCAN", "program": "dft", "energy_above_hull_meV_per_atom": 4}, "notes_on_the_results": {"notes": ["By their coarse meshes of k-points, the list's energies can be several meV off.", "Spins are parallel out to 3.08 Å, and opposed in all of the Sc1–Sc1 pairs at 4.89 Å and in all at 5.78 Å. The spins form alternating (100) layers, 2.4 to 4.9 Å apart. DFT often gives a metal weak moments that the real one lacks, so this one's may not be real.", "This is the lowest state found from 14 collinear starts. The list's distances and energies, per magnetic atom, are from rougher runs with fewer k-points, on the structure relaxed from parallel spins. With the full k-points, and relaxed only where that promised a gain, this state lies 4.1 meV per magnetic atom below parallel spins. Relaxing this order promised next to no gain, so its structure is the one to which the parallel start relaxed. The list leaves out the state without moments, which lies at +0.8. The atoms that count as magnetic here are 2/5 of the Sc."]}}